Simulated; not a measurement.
{"formula": "ZrTiSn", "space_group": "I4/mmm", "property": "relaxed structure and formation energy", "method": {"name": "r²SCAN", "program": "dft", "known_error": "On alloys and other crystals with few anions or none in our tests, it missed measured formation enthalpies by 0.05 eV per atom and volumes by 1.5% on average. Its competing phases and elements may have used any of our builds. Put on one zero, their energies agreed within 0.13 meV per atom in nine of ten, but about one magnetic run in fifty ended in another state."}, "notes": ["A learned potential took the relaxation's first steps, and DFT finished it. No distortion of lower symmetry was looked for, except any that an order of spins or orbitals brings, so the crystal may be unstable against one.", "The values with spin–orbit coupling rest on a further run, with no atom moved and the spins started along c. All the others leave it out.", "The hull is built from a list of measured and predicted phases of these elements, in the same method. Most of those were relaxed by a learned potential and then loosely by DFT, which in a few left the potential's cell as it was.", "In our tests the cohesive energies of 22 transition metals missed by 0.4 eV per atom on average, and a compound carries its elements' errors in proportion.", "The states at the Fermi level are averaged over about 0.1 eV.", "r²SCAN puts grey tin, the reference for Sn, about 0.1 eV per atom too far below white tin, the metal (against the real difference in Mehl et al., arXiv:2010.07168). So a metal's formation energy can be about 0.1 eV too high for each Sn atom, as our fit to measured intermetallics also finds, with a wide scatter. That changes its energy above the hull only where elemental Sn is a competing phase.", "r²SCAN can give a metal moments that are too large, or that the real one lacks, and can choose the wrong order."], "structure": {"cell": {"a": 4.036, "c": 15.553}, "sites": [["Zr", "4e", 0, 0, 0.1774], ["Ti", "4c", 0, 0.5, 0], ["Sn", "4e", 0, 0, 0.3679]], "relaxed_in": "r²SCAN", "before_relaxation": {"source": "a calculated one from the Alexandria database", "space_group": "I4/mmm", "cell": {"a": 4.03, "c": 15.61}, "sites": [["Zr", "4e", 0, 0, 0.1767], ["Ti", "4c", 0, 0.5, 0], ["Sn", "4e", 0, 0, 0.3676]]}}, "values": {"formation_energy_eV_per_atom": -0.525, "energy_above_hull_meV_per_atom": 6, "cohesive_energy_eV_per_atom": 5.07, "band_gap_eV": 0.0, "states_at_fermi_level_per_eV_per_atom": 0.53, "unenhanced_sommerfeld_coefficient_mJ_per_K2_per_mol_of_atoms": 1.24, "density_g_per_cm3": 6.76, "volume_Å3_per_atom": 21.11, "magnetic_order": "antiferromagnetic", "kind_of_order_is_decided_in_this_method": true, "net_moment_μB_per_formula_unit": 0.0, "formation_energy_with_spin_orbit_eV_per_atom": -0.528, "band_gap_with_spin_orbit_eV": 0.0, "states_at_fermi_level_with_spin_orbit_per_eV_per_atom": 0.52, "dimensions_of_bonding": 3, "is_polar": false, "nearest_neighbours_Å": {"Ti–Ti": 2.85, "Ti–Sn": 2.88, "Zr–Sn": 2.94}, "neighbours": {"Zr": "5 Sn (4 at 2.94 and 1 at 2.96 Å), 4 Ti at 3.42 Å and 4 Zr at 3.64 Å", "Ti": "4 Ti at 2.85 Å, 4 Sn at 2.88 Å and 4 Zr at 3.42 Å [distorted cuboctahedron]", "Sn": "4 Ti at 2.88 Å and 5 Zr (4 at 2.94 and 1 at 2.96 Å)"}, "lowest_mixture_of_other_formulas": [{"formula": "Zr3Ti2Sn3", "space_group": "P6_3/mcm", "share_of_atoms": 0.667, "formation_energy_eV_per_atom": -0.59, "structure_is_by_analogy": true}, {"formula": "ZrTi2Sn", "space_group": "Cmcm", "share_of_atoms": 0.333, "formation_energy_eV_per_atom": -0.413, "structure_is_by_analogy": true}], "energy_above_that_mixture_meV_per_atom": 6}, "notes_on_the_results": {"notes": ["The formation energy is relative to ω-Zr (lower in r²SCAN than its usual form), ω-Ti (lower in r²SCAN than its usual form) and grey Sn.", "Another structure of this formula, one from Alexandria in space group P4/nmm, lies 5 meV per atom below the crystal. That structure has a formation energy of −0.531 eV per atom and 21.1 Å³ per atom, and is listed with 6 atoms in its primitive cell. On its own mesh of k-points, that structure's gap is zero in r²SCAN."]}, "run_times": {"relaxation_and_ground_state": ["The learned potential PET-MAD, first guess at the structure, which DFT may not use (6 atoms): 8 s on 4 vCPUs (AMD EPYC).", "r²SCAN single point, 8 runs: from 10 s (6 atoms, 64 k-points, spin-polarised) to 40 s (6 atoms, 1,152 k-points, spin-polarised) on 4 vCPUs (Intel Xeon), summing to 3.1 min.", "r²SCAN single point, 9 runs (spin-polarised): from 7 s (12 atoms, 200 k-points, light settings) to 94 s (24 atoms, 288 k-points) on 16 vCPUs, summing to 6.0 min.", "r²SCAN relaxation, 4 runs (spin-polarised): from 15 s (6 atoms, 400 k-points, 6 steps) to 1.9 min (24 atoms, 100 k-points, 6 steps) on 16 vCPUs, summing to 3.2 min.", "r²SCAN single point, 2 runs (spin-polarised, light settings): 93 s (12 atoms, 196 k-points) and 2.5 min (6 atoms, 400 k-points) on 4 vCPUs (Intel Xeon).", "r²SCAN single point with band energies (12 atoms, 576 k-points, bands at 103 k-points, spin-polarised): 33 s on 16 vCPUs (Intel Xeon).", "r²SCAN single point with density of states (12 atoms, 98 k-points, 784-point k-mesh for the density of states, spin-polarised): 32 s on 16 vCPUs (Intel Xeon).", "r²SCAN+SOC single point with density of states (12 atoms, 98 k-points, 784-point k-mesh for the density of states): 63 s on 16 vCPUs (Intel Xeon).", "Together these used 3.5 vCPU-hours."]}}